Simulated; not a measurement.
{"formula": "ZnC4O4·2H2O", "space_group": "C2/c", "property": "relaxed structure and formation energy", "method": {"name": "r²SCAN", "program": "dft", "known_error": "On oxides and halides in our tests, it missed measured formation enthalpies by 0.07 eV per atom and volumes by 1% on average. Its competing phases and elements may have used one too. Put on one zero, their energies agreed within 0.13 meV per atom in nine of ten, but about one magnetic run in fifty ended in another state."}, "notes": ["The hull is built from a list of measured and predicted phases of these elements, in the same method. Most of those were relaxed by a learned potential and then loosely by DFT, which in a few left the potential's cell as it was.", "The formation energy leaves out zero-point energy, which matters with so much hydrogen.", "A label such as H1 counts that element's sites, in the structure's order.", "The formation energy is relative to hcp Zn, H₂ molecules, graphite and O₂ molecules.", "Our list of phases has no other structure of this formula, so none was compared.", "The gap in r²SCAN is typically 20 to 30% too narrow, by our tests."], "structure": {"cell": {"a": 13.133, "b": 7.17, "c": 7.753, "beta": 123.65}, "sites": [["Zn", "4c", 0.25, 0.25, 0], ["H", "8f", 0.0268, 0.1862, 0.941], ["H", "8f", 0.1388, 0.0782, 0.1329], ["C", "8f", 0.0417, 0.3716, 0.3401], ["C", "8f", 0.1397, 0.3817, 0.5564], ["O", "8f", 0.1068, 0.1293, 0.9952], ["O", "8f", 0.1257, 0.2876, 0.6797], ["O", "8f", 0.2301, 0.4824, 0.6057]], "relaxed_in": "r²SCAN", "before_relaxation": {"source": "a measured one from the Crystallography Open Database", "space_group": "C2/c", "cell": {"a": 13.245, "b": 7.223, "c": 7.649, "beta": 122.66}, "sites": [["Zn", "4c", 0.25, 0.25, 0], ["H", "8f", 0.041, 0.177, 0.96], ["H", "8f", 0.133, 0.075, 0.105], ["C", "8f", 0.0415, 0.3751, 0.3386], ["C", "8f", 0.1413, 0.3825, 0.5557], ["O", "8f", 0.1068, 0.1323, 0.9968], ["O", "8f", 0.1289, 0.2856, 0.6802], ["O", "8f", 0.2284, 0.4834, 0.601]]}}, "values": {"formation_energy_eV_per_atom": -0.857, "energy_above_hull_meV_per_atom": 222, "cohesive_energy_eV_per_atom": 4.74, "band_gap_eV": 4.21, "gap_is_direct": false, "least_direct_gap_eV": 4.25, "density_g_per_cm3": 2.33, "volume_Å3_per_atom": 10.13, "magnetic_order": "none", "dimensions_of_bonding": 3, "is_polar": false, "nearest_neighbours_Å": {"H–O": 0.98, "C–C": 1.21, "C–O": 1.25, "Zn–O": 2.05}, "neighbours": {"Zn": "6 O (2 at 2.05, 2 at 2.10 and 2 at 2.16 Å) [ZnO₆ octahedron, angles 81 to 99°]", "H1 and H2": "1 O at 0.98 Å, facing 1 O at 1.83 to 1.84 Å (O–H···O 150 to 176°)", "C1": "2 C at 1.21 and 1.44 Å (177° apart)", "C2": "2 O at 1.25 and 1.26 Å (126° apart) and 1 C at 1.44 Å", "O1": "2 H at 0.98 Å (110° apart) and 1 Zn at 2.05 Å", "O2 and O3": "1 C at 1.25 to 1.26 Å and 1 Zn at 2.10 to 2.16 Å (C–O–Zn 128 to 134°)"}, "lowest_mixture_of_other_formulas": [{"formula": "H2O", "space_group": "Cmc2_1", "share_of_atoms": 0.4, "formation_energy_eV_per_atom": -1.045, "structure_is_from": "the Materials Project"}, {"formula": "ZnCO3", "space_group": "R-3c", "share_of_atoms": 0.333, "formation_energy_eV_per_atom": -1.574, "structure_is_from": "the Materials Project"}, {"formula": "C", "share_of_atoms": 0.167}, {"formula": "CO2", "space_group": "Pa-3", "share_of_atoms": 0.1, "formation_energy_eV_per_atom": -1.365, "structure_is_from": "the Materials Project"}], "energy_above_that_mixture_meV_per_atom": 222}, "measured": ["Measured at 295 K: a = 13.245 Å, b = 7.223 Å, c = 7.649 Å and β = 122.66° (Stein and Ruschewitz, Acta Crystallographica E, 2005; COD 2207609). The relaxed volume is 1.4% smaller. In the measured cell, the relaxed fractional coordinates put every atom but H within 0.05 Å of its measured place, and every H within 0.19 Å. A measured place of H is often rough, above all where it was found with X-rays, which hardly see H and put it too near the atom that it is bonded to.", "Measured: volume 10.27 Å³/atom (295 K, diffraction)."], "notes_on_the_results": {"notes": ["DFT reaches this structure both by itself and after a learned potential has taken the relaxation's first steps. No distortion of lower symmetry was looked for, except any that an order of spins or orbitals brings, so the crystal may be unstable against one.", "The relaxed crystal is itself among the listed phases, and the Materials Project or the COD lists a sample in its space group.", "No moments survive from a start with parallel spins.", "The band gap is indirect, from Γ to the zone-boundary point k = (1, 0, 0). The least direct gap lies at the zone-boundary point k = (1, 0, 0). Here k is in the reciprocal axes of the conventional cell."]}, "run_times": {"relaxation_and_ground_state": ["The learned potential PET-MAD, first guess at the structure, which DFT may not use (30 atoms): 21 s on 4 vCPUs (AMD EPYC).", "r²SCAN single point, 3 runs (30 atoms): from 7 s (30 k-points, spin-polarised) to 8 s (135 k-points) on 16 vCPUs (AMD EPYC), summing to 23 s.", "r²SCAN relaxation, 2 runs (30 atoms, 9 steps): 10 s (3×3×3 k-mesh) and 11 s (36 k-points) on 16 vCPUs (AMD EPYC).", "r²SCAN single point with band energies, 2 runs (30 atoms, 36 k-points): 8 s (bands at 36 k-points) and 11 s (bands at 85 k-points) on 16 vCPUs (AMD EPYC).", "Together these used 18 vCPU-minutes."]}}